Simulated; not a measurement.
{"formula": "Ag2BrClF", "space_group": "C2/m", "property": "plasma frequency and Fermi velocity", "method": {"name": "r²SCAN+rVV10", "program": "The DFT code and BoltzTraP2 26.3.1", "known_error": "In our tests on 28 metals, its plasma frequencies missed the measured ones by 13% in the median and were mostly too high, most of all in the magnets Fe and FeSn, at 1.7 and 2.6 times the measured."}, "notes": ["BoltzTraP2 interpolated the bands from 757 irreducible k-points. The sums over the Fermi surface are at 300 K, without spin–orbit coupling. The plasma frequency is Drude's, unscreened. All electrons are taken to have one mean free path λ, which isn't calculated. Correlations that make electrons heavier are left out.", "These are the figures of the magnetic order that is given, and can change much with that order.", "The remaining notes are on the crystal's structure and ground state.", "Without a U, r²SCAN+rVV10 can turn an insulating oxide or halide with moments into a metal.", "r²SCAN+rVV10 can give a metal moments that are too large, or that the real one lacks, and can choose the wrong order."], "caution": "The crystal's structure or ground state is in some doubt; see the notes after the results.", "structure": {"cell": {"a": 13.427, "b": 3.862, "c": 8.657, "beta": 107.12}, "sites": [["Ag", "4i", 0.1709, 0, 0.3079], ["Ag", "4i", 0.3524, 0, 0.1249], ["Br", "4i", 0.1763, 0, 0.6411], ["Cl", "4i", 0.4602, 0, 0.7669], ["F", "4i", 0.1785, 0, 0.0321]], "relaxed_in": "r²SCAN+rVV10", "starting_structure": "a calculated one from the Alexandria database"}, "values": {"plasma_frequency_eV": 1.31, "rms_fermi_velocity_1e5_m_per_s": 2.17, "resistivity_times_mean_free_path_1e-16_ohm_m2": 68.5, "lowest_plasma_frequency_eV": 0.68, "highest_plasma_frequency_eV": 1.9, "resistivity_times_mean_free_path_along_best_axis_1e-16_ohm_m2": 36.6, "resistivity_times_mean_free_path_along_worst_axis_1e-16_ohm_m2": 196, "spin_polarisation_of_current_percent": -98}, "ground_state": {"method": "r²SCAN+rVV10", "program": "dft", "energy_above_hull_meV_per_atom": 24, "magnetic_order": "ferromagnetic", "kind_of_order_is_decided_in_this_method": false}, "notes_on_the_results": {"notes": ["The plasma frequency is 1.90 eV along b, 1.04 at 6° from a and 0.68 at 6° from the normal to the ab plane, with a root mean square of 1.31.", "The resistivity times λ is 36.6 × 10⁻¹⁶ Ω m² along b, 87.5 along a and 196 normal to the ab plane, with a harmonic mean of 68.5.", "The mean plasma frequency is 0.13 eV for the majority spin and 1.30 eV for the minority spin, which add in squares. In these sums the two spins have 0.03 and 0.27 states per eV and atom, with root-mean-square velocities of 0.72 and 2.26 × 10⁵ m/s. With one relaxation time, the current's spin polarisation is 98%, in favour of the minority spin.", "The remaining notes are on the crystal's structure and ground state.", "The crystal's strongest bonds, judged by their lengths, formed layers before its relaxation, and now form a three-dimensional network.", "The magnetic order is undecided, since the lowest states are too close to rank with confidence."]}, "run_times": {"this_property": ["r²SCAN+rVV10 single point with band energies, 6 runs (10 atoms, 600 k-points, spin-polarised): from 25 s (bands at 378 k-points) to 40 s (bands at 379 k-points) on 16 vCPUs, summing to 3.2 min.", "BoltzTraP2, band interpolation and Boltzmann transport, 3 runs (10 atoms, 8 bands): from 4 s (111 irreducible k-points) to 5 s (757 irreducible k-points) on 4 vCPUs (Intel Xeon), summing to 14 s.", "Together these used 53 vCPU-minutes."]}}